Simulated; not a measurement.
{"material": "amorphous Sr₀.₆Si₀.₄O₁.₄ on Si", "family": "amorphous insulators on silicon, germanium and other cubic channels", "design": {"channel": "Si", "host": "Sr", "guest": "Si", "share": 0.4, "nitrogen": 0}, "what": "one periodic stack of amorphous Sr₀.₆Si₀.₄O₁.₄ and Si(001), with two interfaces", "formula": "Sr30O86Si108", "method": "A stack is periodic, with two abrupt interfaces on Si(001), and has no native oxide, interlayer, hydrogen or fixed charge. The insulator has just enough extra anions to take the electrons of the faces' cut bonds. The insulator was melted and quenched between the faces by the learned potential PET-MAD, with every mass set to 25 u, under restraints that keep the channel whole, its back bonds free of anions, the anions apart and the film unpolarised. Then r²SCAN relaxed it for up to about eight steps at one k-point, with the channel's inner planes held, and lined up the two sides by the potentials at their atoms. The insulator's edges are medians over 6 cells of the glass alone, which PET-MAD quenched and r²SCAN relaxed. They are from PBE0 with 1/ε∞ of exact exchange, in one snapshot of PET-MAD's zero-point and 300 K vibrations. The channel's edges are HSE06's at r²SCAN's lattice, with the valence edge raised as spin–orbit coupling raises r²SCAN's. The code is our DFT code, but for the channel's lattice and spin–orbit shift and the glass's ε∞, which are VASP's.", "check_against_measurements": {"summary": "This method failed its check, against internal photoemission from one group on 12 channels and photoemission from seven groups on silicon. Between channels, a change in the insulator's conduction edge over the channel's valence edge was 0.68 eV off (root mean square), where 0.5 was allowed and predicting no change gives 0.70. A change of insulator was 0.69 eV off for electrons, against 0.64, and 0.87 for holes, against 0.92. Without silica, both were about twice as far off as predicting no change. Against internal photoemission, the conduction edges of insulators other than silica lay 0.5 eV too low on silicon, on average, and 0.5 eV too high on germanium. Barriers for holes were 0.7 eV too high on average, and Al₂O₃'s and HfO₂'s on silicon 0.9 to 2.3 eV too high. Nine of the alloy channels weren't compared, SiGe among them. The channel's gap, which the barrier for electrons subtracts, is unchecked, as are the density, the permittivity and the bonds.", "properties": {}}, "caveats": ["The potential feels no long-range field, and it sets where the ions near the interface end up, and so the interface's dipole. Melting eight pairs again in r²SCAN moved their mean barriers by up to 0.7 eV, and the standard errors leave that out.", "A stack has a gap if r²SCAN gives it over 0.3 eV at its one k-point. The others are averaged in, and the mean is unsound if they are the majority.", "By our own rule, a cell is partly crystallised if its cations' strongest Bragg peak is over half a perfect crystal's. Glassy ones have 0.15 to 0.4 of it, and some lie between.", "The hybrid's gaps of these glasses can miss those of real films by about 2 eV either way. Silica's is 9.9 eV against a measured 8.9 (Afanas'ev and Stesmans, 2000)."], "this_stack": {"electron_barrier_ev": 1.778, "hole_barrier_ev": 3.481, "r2scan_gap_at_one_k_point_ev": 1.043}, "mean_of_all_stacks": {"electron_barrier_ev": 1.841, "hole_barrier_ev": 3.411, "percent_with_a_gap": 100.0}, "partly_crystallised": false, "strongest_bragg_peak_of_the_cations": 0.248, "mean_atom_of_the_channel_faces": {"bonds_to_insulator_anions": 2.0, "bonds_to_insulator_cations": 0.0, "bonds_along_the_face": 0.0, "share_with_under_four_bonds": 0.0}, "largest_force_left_ev_angstrom": 0.094, "quench_ps": 14.1, "structure_from_learned_potential": {"lattice_angstrom": [[10.88, 0.0, 0.0], [0.0, 10.88, 0.0], [0.0, 0.0, 33.618]], "sites_fractional": [["Si", 0.0163, 0.0154, 0.4084], ["Si", 0.2347, 0.224, 0.4053], ["Si", 0.9769, 0.4894, 0.406], ["Si", 0.2863, 0.7764, 0.4049], ["Si", 0.4844, 0.9917, 0.4051], ["Si", 0.7781, 0.2738, 0.411], ["Si", 0.5124, 0.5231, 0.4046], ["Si", 0.7243, 0.7333, 0.4073], ["Si", 0.1244, 0.3764, 0.3673], ["Si", 0.3749, 0.1247, 0.363], ["Si", 0.1251, 0.8728, 0.3676], ["Si", 0.3792, 0.6306, 0.3626], ["Si", 0.6274, 0.3744, 0.368], ["Si", 0.8759, 0.1273, 0.3677], ["Si", 0.6245, 0.8781, 0.3655], ["Si", 0.8688, 0.6273, 0.3655], ["Si", 0.0008, 0.2506, 0.3251], ["Si", 0.2474, 0.9976, 0.3241], ["Si", 0.9998, 0.7498, 0.3255], ["Si", 0.2493, 0.5003, 0.325], ["Si", 0.5025, 0.2526, 0.3249], ["Si", 0.7519, 0.0024, 0.3255], ["Si", 0.5039, 0.7543, 0.3228], ["Si", 0.7481, 0.499, 0.3245], ["Si", 0.125, 0.125, 0.2832], ["Si", 0.375, 0.375, 0.2832], ["Si", 0.125, 0.625, 0.2832], ["Si", 0.375, 0.875, 0.2832], ["Si", 0.625, 0.125, 0.2832], ["Si", 0.875, 0.375, 0.2832], ["Si", 0.625, 0.625, 0.2832], ["Si", 0.875, 0.875, 0.2832], ["Si", 0.0, 0.0, 0.2427], ["Si", 0.25, 0.25, 0.2427], ["Si", 0.0, 0.5, 0.2427], ["Si", 0.25, 0.75, 0.2427], ["Si", 0.5, 0.0, 0.2427], ["Si", 0.75, 0.25, 0.2427], ["Si", 0.5, 0.5, 0.2427], ["Si", 0.75, 0.75, 0.2427], ["Si", 0.125, 0.375, 0.2023], ["Si", 0.375, 0.125, 0.2023], ["Si", 0.125, 0.875, 0.2023], ["Si", 0.375, 0.625, 0.2023], ["Si", 0.625, 0.375, 0.2023], ["Si", 0.875, 0.125, 0.2023], ["Si", 0.625, 0.875, 0.2023], ["Si", 0.875, 0.625, 0.2023], ["Si", 0.0, 0.25, 0.1618], ["Si", 0.25, 0.0, 0.1618], ["Si", 0.0, 0.75, 0.1618], ["Si", 0.25, 0.5, 0.1618], ["Si", 0.5, 0.25, 0.1618], ["Si", 0.75, 0.0, 0.1618], ["Si", 0.5, 0.75, 0.1618], ["Si", 0.75, 0.5, 0.1618], ["Si", 0.125, 0.125, 0.1214], ["Si", 0.375, 0.375, 0.1214], ["Si", 0.125, 0.625, 0.1214], ["Si", 0.375, 0.875, 0.1214], ["Si", 0.625, 0.125, 0.1214], ["Si", 0.875, 0.375, 0.1214], ["Si", 0.625, 0.625, 0.1214], ["Si", 0.875, 0.875, 0.1214], ["Si", 0.9997, 0.9976, 0.0813], ["Si", 0.2501, 0.2479, 0.0792], ["Si", 0.0058, 0.4952, 0.0795], ["Si", 0.25, 0.7503, 0.0793], ["Si", 0.4985, 0.0002, 0.0795], ["Si", 0.7532, 0.2462, 0.0814], ["Si", 0.4942, 0.5057, 0.083], ["Si", 0.7542, 0.7484, 0.0822], ["Si", 0.1287, 0.3714, 0.0362], ["Si", 0.3715, 0.1209, 0.0366], ["Si", 0.1221, 0.875, 0.0392], ["Si", 0.3746, 0.6249, 0.0387], ["Si", 0.6229, 0.3781, 0.0473], ["Si", 0.8724, 0.1156, 0.0401], ["Si", 0.6308, 0.8723, 0.0422], ["Si", 0.8821, 0.6265, 0.0415], ["Si", 0.0108, 0.222, 0.0005], ["Si", 0.2149, 0.0137, 0.9948], ["Si", 0.9856, 0.7634, 0.9983], ["Si", 0.2815, 0.4751, 0.9964], ["Si", 0.4964, 0.272, 0.0038], ["Si", 0.77, 0.9701, 0.9985], ["Si", 0.5262, 0.7329, 0.0016], ["Si", 0.7264, 0.5221, 0.0091], ["O", 0.9669, 0.1388, 0.7353], ["O", 0.3408, 0.4588, 0.736], ["O", 0.9666, 0.17, 0.6478], ["O", 0.0418, 0.2655, 0.5129], ["Si", 0.4094, 0.3349, 0.7182], ["O", 0.5748, 0.5326, 0.6162], ["Sr", 0.1675, 0.0914, 0.4888], ["O", 0.5541, 0.6361, 0.8134], ["O", 0.8546, 0.075, 0.8259], ["O", 0.116, 0.5908, 0.8861], ["Si", 0.9958, 0.1383, 0.8307], ["O", 0.6855, 0.9006, 0.7036], ["O", 0.8491, 0.2746, 0.5873], ["O", 0.2881, 0.2546, 0.4491], ["Si", 0.1493, 0.6586, 0.8412], ["Sr", 0.4719, 0.0336, 0.9465], ["Sr", 0.1404, 0.5383, 0.756], ["O", 0.1774, 0.7148, 0.7086], ["Sr", 0.2256, 0.4759, 0.4697], ["O", 0.8375, 0.6132, 0.5259], ["O", 0.8038, 0.3631, 0.9004], ["O", 0.7071, 0.0035, 0.9566], ["Si", 0.6867, 0.3658, 0.7392], ["O", 0.9892, 0.4189, 0.6338], ["O", 0.2479, 0.5193, 0.9529], ["Si", 0.5669, 0.0961, 0.5786], ["O", 0.8577, 0.9027, 0.6487], ["Si", 0.0082, 0.6125, 0.9194], ["O", 0.4922, 0.801, 0.8706], ["O", 0.03, 0.5538, 0.445], ["O", 0.9306, 0.6319, 0.6014], ["O", 0.4914, 0.7513, 0.6244], ["Si", 0.933, 0.267, 0.7578], ["O", 0.6114, 0.4326, 0.5135], ["O", 0.0325, 0.674, 0.8106], ["O", 0.656, 0.6229, 0.8836], ["O", 0.6191, 0.6258, 0.4191], ["Sr", 0.3626, 0.5806, 0.6683], ["O", 0.5724, 0.2295, 0.9658], ["O", 0.7803, 0.2718, 0.7639], ["O", 0.1612, 0.5932, 0.6227], ["Si", 0.8756, 0.3892, 0.9401], ["Sr", 0.8394, 0.0245, 0.5871], ["O", 0.345, 0.2119, 0.9123], ["O", 0.9987, 0.4737, 0.9386], ["Sr", 0.8556, 0.5215, 0.6917], ["O", 0.241, 0.8883, 0.5082], ["O", 0.2597, 0.3533, 0.5348], ["O", 0.5625, 0.2417, 0.875], ["O", 0.9839, 0.3907, 0.7368], ["Si", 0.9705, 0.276, 0.6145], ["Sr", 0.7687, 0.1479, 0.8987], ["Si", 0.0435, 0.5282, 0.603], ["O", 0.8018, 0.834, 0.8079], ["O", 0.2029, 0.7869, 0.858], ["O", 0.2426, 0.905, 0.6615], ["O", 0.5407, 0.0537, 0.4441], ["Sr", 0.7371, 0.0061, 0.4742], ["Sr", 0.1847, 0.358, 0.8932], ["O", 0.8797, 0.9185, 0.8824], ["O", 0.1272, 0.1189, 0.4166], ["O", 0.0523, 0.4617, 0.56], ["O", 0.6618, 0.9643, 0.8586], ["Sr", 0.3082, 0.0716, 0.7871], ["Sr", 0.9857, 0.7428, 0.4836], ["Si", 0.6172, 0.6734, 0.6193], ["Si", 0.1204, 0.3291, 0.5476], ["Si", 0.5302, 0.6531, 0.8604], ["O", 0.4512, 0.0064, 0.5878], ["O", 0.3454, 0.2479, 0.8347], ["O", 0.5239, 0.2372, 0.5718], ["Si", 0.2605, 0.8416, 0.7066], ["O", 0.2577, 0.7154, 0.4484], ["O", 0.4315, 0.0347, 0.8691], ["O", 0.3812, 0.8869, 0.4172], ["O", 0.1748, 0.6554, 0.5157], ["O", 0.9288, 0.2637, 0.9613], ["Si", 0.2756, 0.7469, 0.4972], ["O", 0.4907, 0.7976, 0.9603], ["O", 0.7039, 0.7167, 0.5818], ["O", 0.0937, 0.0336, 0.8176], ["O", 0.2018, 0.9435, 0.737], ["O", 0.0206, 0.1764, 0.8765], ["O", 0.1121, 0.1214, 0.9836], ["Si", 0.7844, 0.8159, 0.68], ["Sr", 0.3434, 0.8337, 0.5745], ["Sr", 0.4255, 0.4465, 0.8069], ["O", 0.2542, 0.9477, 0.9538], ["O", 0.397, 0.3788, 0.9909], ["O", 0.5408, 0.3264, 0.7465], ["Sr", 0.7301, 0.7909, 0.9228], ["O", 0.6305, 0.6247, 0.9894], ["Sr", 0.4929, 0.9489, 0.6583], ["O", 0.9752, 0.9748, 0.453], ["O", 0.7068, 0.6971, 0.6594], ["O", 0.9941, 0.2617, 0.8029], ["O", 0.774, 0.4527, 0.9692], ["Sr", 0.8291, 0.3786, 0.5171], ["O", 0.1009, 0.2505, 0.5897], ["O", 0.7253, 0.3358, 0.6931], ["O", 0.4107, 0.7105, 0.5152], ["O", 0.7155, 0.5066, 0.7507], ["O", 0.7387, 0.2266, 0.4548], ["O", 0.4455, 0.4755, 0.4441], ["O", 0.3303, 0.2109, 0.7272], ["Sr", 0.3097, 0.7133, 0.9215], ["Sr", 0.0065, 0.8705, 0.7699], ["Sr", 0.6167, 0.6397, 0.4948], ["O", 0.4393, 0.363, 0.6722], ["Sr", 0.4501, 0.438, 0.5587], ["O", 0.4894, 0.9314, 0.8004], ["Si", 0.8057, 0.9385, 0.8414], ["O", 0.9072, 0.8305, 0.5544], ["O", 0.4046, 0.8064, 0.7126], ["O", 0.6466, 0.0924, 0.6228], ["Sr", 0.5832, 0.7782, 0.7582], ["Sr", 0.0522, 0.781, 0.6492], ["O", 0.4286, 0.5615, 0.8794], ["O", 0.2345, 0.5539, 0.8207], ["Sr", 0.1072, 0.9648, 0.8909], ["O", 0.8898, 0.7482, 0.707], ["Si", 0.423, 0.1933, 0.872], ["Si", 0.5176, 0.9312, 0.8464], ["Sr", 0.7925, 0.1085, 0.6896], ["Sr", 0.6298, 0.3226, 0.6294], ["Sr", 0.5793, 0.4208, 0.9186], ["Si", 0.8464, 0.6994, 0.5645], ["O", 0.8873, 0.6554, 0.8988], ["O", 0.6622, 0.049, 0.5436], ["O", 0.0475, 0.7097, 0.9561], ["O", 0.8742, 0.8606, 0.9852], ["Sr", 0.8112, 0.6052, 0.8295], ["O", 0.7643, 0.7845, 0.4507], ["Sr", 0.1502, 0.1272, 0.6911], ["Sr", 0.5183, 0.2737, 0.4716], ["O", 0.8776, 0.3838, 0.421]]}, "structure_after_r2scan": {"lattice_angstrom": [[10.88, 0.0, 0.0], [0.0, 10.88, 0.0], [0.0, 0.0, 33.618]], "sites_fractional": [["Si", 0.0156, 0.016, 0.4061], ["Si", 0.2331, 0.2251, 0.4032], ["Si", 0.9759, 0.4882, 0.4045], ["Si", 0.2836, 0.7784, 0.403], ["Si", 0.4836, 0.9915, 0.4035], ["Si", 0.7756, 0.2734, 0.409], ["Si", 0.5115, 0.5232, 0.4027], ["Si", 0.7237, 0.7331, 0.4053], ["Si", 0.1237, 0.3772, 0.3663], ["Si", 0.3744, 0.1256, 0.362], ["Si", 0.1235, 0.8729, 0.3661], ["Si", 0.377, 0.631, 0.3618], ["Si", 0.6257, 0.3737, 0.367], ["Si", 0.874, 0.1272, 0.3666], ["Si", 0.6238, 0.878, 0.3645], ["Si", 0.869, 0.6274, 0.3646], ["Si", 0.0005, 0.2503, 0.3245], ["Si", 0.2475, 0.9975, 0.3234], ["Si", 0.9991, 0.7492, 0.3246], ["Si", 0.2488, 0.5001, 0.3243], ["Si", 0.5022, 0.2523, 0.324], ["Si", 0.7513, 0.0018, 0.3246], ["Si", 0.5031, 0.7538, 0.3223], ["Si", 0.7477, 0.4985, 0.3241], ["Si", 0.125, 0.125, 0.2832], ["Si", 0.375, 0.375, 0.2832], ["Si", 0.125, 0.625, 0.2832], ["Si", 0.375, 0.875, 0.2832], ["Si", 0.625, 0.125, 0.2832], ["Si", 0.875, 0.375, 0.2832], ["Si", 0.625, 0.625, 0.2832], ["Si", 0.875, 0.875, 0.2832], ["Si", 0.0, 0.0, 0.2427], ["Si", 0.25, 0.25, 0.2427], ["Si", 0.0, 0.5, 0.2427], ["Si", 0.25, 0.75, 0.2427], ["Si", 0.5, 0.0, 0.2427], ["Si", 0.75, 0.25, 0.2427], ["Si", 0.5, 0.5, 0.2427], ["Si", 0.75, 0.75, 0.2427], ["Si", 0.125, 0.375, 0.2023], ["Si", 0.375, 0.125, 0.2023], ["Si", 0.125, 0.875, 0.2023], ["Si", 0.375, 0.625, 0.2023], ["Si", 0.625, 0.375, 0.2023], ["Si", 0.875, 0.125, 0.2023], ["Si", 0.625, 0.875, 0.2023], ["Si", 0.875, 0.625, 0.2023], ["Si", 0.0, 0.25, 0.1618], ["Si", 0.25, 0.0, 0.1618], ["Si", 0.0, 0.75, 0.1618], ["Si", 0.25, 0.5, 0.1618], ["Si", 0.5, 0.25, 0.1618], ["Si", 0.75, 0.0, 0.1618], ["Si", 0.5, 0.75, 0.1618], ["Si", 0.75, 0.5, 0.1618], ["Si", 0.125, 0.125, 0.1214], ["Si", 0.375, 0.375, 0.1214], ["Si", 0.125, 0.625, 0.1214], ["Si", 0.375, 0.875, 0.1214], ["Si", 0.625, 0.125, 0.1214], ["Si", 0.875, 0.375, 0.1214], ["Si", 0.625, 0.625, 0.1214], ["Si", 0.875, 0.875, 0.1214], ["Si", 0.9989, 0.9982, 0.081], ["Si", 0.2497, 0.2482, 0.079], ["Si", 0.0058, 0.4954, 0.0791], ["Si", 0.2502, 0.7503, 0.0793], ["Si", 0.4981, 0.0009, 0.0791], ["Si", 0.7525, 0.2472, 0.0813], ["Si", 0.4946, 0.5053, 0.0827], ["Si", 0.754, 0.749, 0.0821], ["Si", 0.1292, 0.3718, 0.0353], ["Si", 0.3713, 0.1228, 0.0359], ["Si", 0.1226, 0.8758, 0.039], ["Si", 0.3748, 0.6254, 0.0383], ["Si", 0.6224, 0.3778, 0.0464], ["Si", 0.8716, 0.1175, 0.0397], ["Si", 0.6305, 0.8727, 0.0418], ["Si", 0.8819, 0.6273, 0.0408], ["Si", 0.011, 0.2219, 0.9999], ["Si", 0.2143, 0.0153, 0.9946], ["Si", 0.985, 0.7665, 0.9981], ["Si", 0.283, 0.4761, 0.9959], ["Si", 0.4961, 0.2737, 0.0023], ["Si", 0.7697, 0.9715, 0.9983], ["Si", 0.5259, 0.7335, 0.001], ["Si", 0.725, 0.5238, 0.0087], ["O", 0.9675, 0.1398, 0.7341], ["O", 0.3353, 0.4507, 0.7351], ["O", 0.9651, 0.1716, 0.6462], ["O", 0.0367, 0.2632, 0.5113], ["Si", 0.4067, 0.3299, 0.7163], ["O", 0.5784, 0.5329, 0.6136], ["Sr", 0.1647, 0.0917, 0.4865], ["O", 0.5527, 0.6367, 0.8128], ["O", 0.8525, 0.0766, 0.8246], ["O", 0.1135, 0.5917, 0.885], ["Si", 0.9923, 0.1417, 0.8304], ["O", 0.6869, 0.9002, 0.7026], ["O", 0.8463, 0.2745, 0.5858], ["O", 0.2863, 0.256, 0.447], ["Si", 0.1476, 0.6639, 0.8409], ["Sr", 0.4703, 0.0337, 0.9457], ["Sr", 0.1381, 0.539, 0.7555], ["O", 0.1833, 0.7071, 0.7056], ["Sr", 0.2251, 0.4777, 0.4681], ["O", 0.8301, 0.614, 0.5242], ["O", 0.8024, 0.3661, 0.9], ["O", 0.7062, 0.0048, 0.9562], ["Si", 0.6821, 0.3619, 0.7369], ["O", 0.9857, 0.4216, 0.6312], ["O", 0.2451, 0.5209, 0.9524], ["Si", 0.564, 0.0942, 0.5779], ["O", 0.8593, 0.9016, 0.6476], ["Si", 0.008, 0.6158, 0.9192], ["O", 0.4885, 0.8045, 0.8689], ["O", 0.0276, 0.5506, 0.4442], ["O", 0.9286, 0.6347, 0.5985], ["O", 0.4904, 0.7497, 0.6239], ["Si", 0.9309, 0.2675, 0.7566], ["O", 0.6062, 0.4299, 0.5123], ["O", 0.0298, 0.678, 0.8105], ["O", 0.6532, 0.6282, 0.8831], ["O", 0.6191, 0.6252, 0.4167], ["Sr", 0.361, 0.5809, 0.6684], ["O", 0.571, 0.2295, 0.9639], ["O", 0.7775, 0.2688, 0.7612], ["O", 0.1591, 0.5938, 0.6193], ["Si", 0.8744, 0.3914, 0.9399], ["Sr", 0.836, 0.0238, 0.5864], ["O", 0.3399, 0.2133, 0.9108], ["O", 0.9966, 0.4772, 0.9382], ["Sr", 0.8515, 0.5209, 0.6909], ["O", 0.2396, 0.8905, 0.5072], ["O", 0.2548, 0.3535, 0.5324], ["O", 0.558, 0.2481, 0.8741], ["O", 0.9796, 0.3918, 0.7354], ["Si", 0.9681, 0.2774, 0.6129], ["Sr", 0.7635, 0.1515, 0.8998], ["Si", 0.0401, 0.5298, 0.6001], ["O", 0.7966, 0.8372, 0.8079], ["O", 0.1981, 0.7922, 0.8587], ["O", 0.2419, 0.9042, 0.6616], ["O", 0.54, 0.0515, 0.443], ["Sr", 0.7361, 0.0051, 0.4734], ["Sr", 0.1802, 0.3591, 0.8965], ["O", 0.8751, 0.9228, 0.8821], ["O", 0.1263, 0.1196, 0.4141], ["O", 0.0471, 0.4624, 0.5571], ["O", 0.6574, 0.9704, 0.8577], ["Sr", 0.3047, 0.0721, 0.7864], ["Sr", 0.9817, 0.7418, 0.4812], ["Si", 0.6174, 0.6741, 0.6183], ["Si", 0.1157, 0.3292, 0.5455], ["Si", 0.5274, 0.6566, 0.8597], ["O", 0.4501, 0.0027, 0.5873], ["O", 0.3439, 0.2492, 0.8327], ["O", 0.5183, 0.2343, 0.5712], ["Si", 0.2604, 0.8377, 0.7063], ["O", 0.2507, 0.7192, 0.4467], ["O", 0.4287, 0.0385, 0.8677], ["O", 0.3788, 0.8881, 0.4154], ["O", 0.1712, 0.6572, 0.514], ["O", 0.9294, 0.2654, 0.9604], ["Si", 0.2715, 0.7491, 0.4955], ["O", 0.4907, 0.7974, 0.9592], ["O", 0.7023, 0.7234, 0.581], ["O", 0.0916, 0.0382, 0.8172], ["O", 0.1976, 0.9354, 0.7371], ["O", 0.016, 0.1801, 0.876], ["O", 0.1102, 0.121, 0.9813], ["Si", 0.7857, 0.8153, 0.679], ["Sr", 0.343, 0.8303, 0.573], ["Sr", 0.4228, 0.4483, 0.806], ["O", 0.2549, 0.9496, 0.9534], ["O", 0.4004, 0.3825, 0.9872], ["O", 0.5375, 0.32, 0.7445], ["Sr", 0.7288, 0.7914, 0.924], ["O", 0.6295, 0.6249, 0.9878], ["Sr", 0.4907, 0.9485, 0.6579], ["O", 0.9759, 0.9741, 0.4507], ["O", 0.7078, 0.6971, 0.6582], ["O", 0.9897, 0.264, 0.8019], ["O", 0.7724, 0.4539, 0.9687], ["Sr", 0.825, 0.3785, 0.5155], ["O", 0.0978, 0.2523, 0.5878], ["O", 0.7221, 0.3325, 0.6909], ["O", 0.4075, 0.7113, 0.5126], ["O", 0.7074, 0.5037, 0.7476], ["O", 0.7363, 0.2262, 0.4529], ["O", 0.4456, 0.4772, 0.4427], ["O", 0.3304, 0.203, 0.7235], ["Sr", 0.3076, 0.7159, 0.9221], ["Sr", 0.0019, 0.8753, 0.7717], ["Sr", 0.6115, 0.6367, 0.4925], ["O", 0.4388, 0.3631, 0.6707], ["Sr", 0.4453, 0.4343, 0.5582], ["O", 0.4876, 0.9347, 0.7991], ["Si", 0.8007, 0.9427, 0.8413], ["O", 0.9024, 0.8328, 0.5511], ["O", 0.4054, 0.8062, 0.7121], ["O", 0.6447, 0.0916, 0.6219], ["Sr", 0.5837, 0.7804, 0.7581], ["Sr", 0.0533, 0.7789, 0.6484], ["O", 0.4262, 0.565, 0.8788], ["O", 0.2359, 0.5652, 0.8188], ["Sr", 0.1034, 0.9703, 0.8923], ["O", 0.8907, 0.7468, 0.7059], ["Si", 0.4195, 0.1968, 0.8707], ["Si", 0.5143, 0.935, 0.8453], ["Sr", 0.7927, 0.1083, 0.6888], ["Sr", 0.6297, 0.3224, 0.6273], ["Sr", 0.5751, 0.4253, 0.919], ["Si", 0.8423, 0.7022, 0.5624], ["O", 0.8866, 0.6591, 0.8987], ["O", 0.6596, 0.0496, 0.5428], ["O", 0.0479, 0.7139, 0.9554], ["O", 0.8752, 0.8639, 0.9838], ["Sr", 0.8113, 0.6111, 0.8311], ["O", 0.7631, 0.7842, 0.4489], ["Sr", 0.148, 0.1203, 0.6896], ["Sr", 0.5153, 0.2723, 0.4694], ["O", 0.8751, 0.3834, 0.4187]]}, "definitions": "The barrier for holes is the channel's valence edge less the insulator's, and that for electrons is the insulator's conduction edge less the channel's. By our own rule, the glass's valence edge passes over one filled level for every 20 anions, which in oxides usually puts it 0.2 to 0.7 eV under the highest, and with nitrogen can put it further. Its conduction edge passes over up to as many empty levels that are spread over fewer than ten atoms.", "run_times": ["r²SCAN and HSE06 on the channel's crystal in our DFT code (8 atoms): 26 s on 16 vCPUs (Intel Xeon).", "melt, quench and vibrations of the glass with PET-MAD, 6 runs (108 atoms): 1,565 to 3,192 s each on 4 vCPUs (AMD EPYC).", "r²SCAN relaxation of the glass in our DFT code, 6 runs (108 atoms): 127 to 496 s each on 16 vCPUs (AMD EPYC, Intel Xeon).", "levels of the glass in our DFT code, once with HSE06 and twice with dielectric-dependent PBE0, 6 runs (108 atoms): 203 to 370 s each on 16 vCPUs (AMD EPYC, Intel Xeon).", "melt and quench of the insulator on the channel with PET-MAD, 10 runs (224 atoms): 616 to 2,102 s each on 16 vCPUs (AMD EPYC, Intel Xeon).", "r²SCAN relaxation of the stack in our DFT code, 10 runs (224 atoms): 123 to 232 s each on 16 vCPUs (AMD EPYC, Intel Xeon)."]}